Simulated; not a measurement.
{"formula": "Pd12GeBi3", "space_group": "P4/mmm", "property": "electric field gradients and quadrupole couplings", "method": {"name": "r²SCAN", "program": "dft", "known_error": "In our tests on 74 crystals, 83 quadrupole couplings of various elements lay typically 10% from the measured ones, and within 25% four times in five, though small ones can be far off."}, "notes": ["Spin–orbit coupling is left out, which can move the gradients at and beside Bi. In our tests it moved some heavy elements' by next to nothing, and Bi's in Bi₂Se₃ by over half."], "caution": "Some of these results are doubtful; see the notes after them.", "structure": {"cell": {"a": 4.068, "c": 16.098}, "sites": [["Pd", "1a", 0, 0, 0], ["Pd", "1b", 0, 0, 0.5], ["Pd", "2g", 0, 0, 0.2423], ["Pd", "4i", 0, 0.5, 0.112], ["Pd", "4i", 0, 0.5, 0.3715], ["Ge", "1c", 0.5, 0.5, 0], ["Bi", "1d", 0.5, 0.5, 0.5], ["Bi", "2h", 0.5, 0.5, 0.242]], "relaxed_in": "r²SCAN", "starting_structure": "a calculated one from the Alexandria database"}, "values": {"sites": null}, "ground_state": {"method": "r²SCAN", "program": "dft", "energy_above_hull_meV_per_atom": 48, "magnetic_order": "none"}, "notes_on_the_results": {"notes": ["The gradients are for atoms at rest. Vzz is the tensor's principal value of largest size, in 10²¹ V/m², and η its asymmetry. C_Q is the size of eQVzz/h, for ²⁰⁹Bi, which has spin 9/2 and Q = −422 mb (arXiv:2503.19488). A site's number counts its element's sites in the structure's order. None is given as a value, since a gradient at Bi didn't settle.", "The gradient at Bi1 didn't settle, since its Vzz of about −0.29 changes by 0.42 on a coarser mesh of k-points.", "At Bi2, Vzz = +5.10 along c and η = 0, so ²⁰⁹Bi has C_Q = 52.1 MHz and its highest NQR line at 8.68 MHz.", "By Löwdin's projections, Bi2's p orbital along the axis of Vzz holds 0.99 electrons, and the two across it 1.02 each on average. These counts move charge from anions to cations, so they compare only between sites with like neighbours, and to about 0.03 electron. In our tests an imbalance of under 0.2 electron followed the gradient poorly.", "Vzz at other sites: Pd1 −6.80, Pd2 −8.24, Pd3 −7.94, Pd4 −7.77, Pd5 −7.88, Ge −1.72.", "At another element's site that isn't called unsure, a coarser mesh of k-points may change the gradient by up to a quarter, or by 0.04 × 10²¹ V/m² where it is small."]}, "run_times": {"this_property": ["r²SCAN single point with electric field gradients (16 atoms, 726 k-points, 800 eV cutoff): 74 s on 16 vCPUs (Intel Xeon).", "r²SCAN single point with electric field gradients (16 atoms, 324 k-points, 800 eV cutoff): 3.2 min on 4 vCPUs (Intel Xeon).", "r²SCAN single point (16 atoms, 768 k-points): 19 s on 16 vCPUs (AMD EPYC).", "Together these used 38 vCPU-minutes."]}}